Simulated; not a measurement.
{"title": "Co-reactant's ligand exchange, on α-cristobalite SiO₂(101) with 4.9 single silanols per nm²: first NbCl₅ binds at O–H and loses Cl as HCl; and in this step NH₃ replaces the grafted group's Cl with NH₂, releasing HCl", "sort": "co-reactant's ligand exchange", "process": "Steps of this sort occur in a co-reactant's half-cycle of atomic layer deposition. These molecules and this surface are one of many combinations that were calculated for comparison, and need not be a working process.", "equation": "O–NbCl₄* + NH₃ → O–NbCl₃(NH₂)* + HCl", "notation": "A star marks what is bound to the surface. The atoms before a grafted atom count the surface's hydrogens that its ligands have taken, and it may be bonded to more.", "surface": "α-cristobalite SiO₂(101) with 4.9 single silanols per nm², carrying the product of O–H* + NbCl₅ → O–NbCl₄* + HCl. Its Nb atom is bonded to one O and one OH of the face's own", "molecules": ["NbCl₅, niobium pentachloride", "NH₃, ammonia", "HCl, hydrogen chloride"], "series": [{"series": "on α-cristobalite SiO₂(101) with 4.9 single silanols per nm²: first MCl₅ binds at O–H and loses Cl as HCl; and in this step NH₃ replaces the grafted group's Cl with NH₂, releasing HCl", "what_changes": "the central atom M", "here": "Nb"}, {"series": "on α-cristobalite SiO₂(101) with 4.9 single silanols per nm²: first NbL₅ binds at O–H and loses L as HL; and in this step NH₃ replaces the grafted group's L with NH₂, releasing HL", "what_changes": "the ligand L", "here": "Cl"}, {"series": "on α-cristobalite SiO₂(101) with 4.9 single silanols per nm²: first NbCl₅ binds at O–H and loses Cl as HCl; and in this step HY replaces the grafted group's Cl with Y, releasing HCl", "what_changes": "the molecule HY", "here": "NH₃"}], "method": {"slab": "The slab was cut from the bulk crystal, with two sheets of tetrahedra. Its lowest layers are held at the bulk's places, and their cut bonds are capped with H. Its top was annealed with the learned potential PET-MAD-S 1.6, and r²SCAN+rVV10 then chose among several forms. The cell has r²SCAN+rVV10's own lattice constants. For this record DFT relaxed all but the 40 held atoms of the slab's 116 (NbSi₃₂H₁₅O₆₄Cl₄), in a periodic cell of 12.86 by 12.86 Å at 99° (1.63 nm²) that is 25 Å high. Any DFT that went into making the slab beforehand, as for its lattice constants, was done in our DFT code, another plane-wave PAW code.", "dft": "Plane-wave PAW DFT in VASP 6.6.1, with a cutoff of 500 eV, the Γ point alone, Gaussian smearing of 0.01 eV and a dipole correction. Each gas is one molecule in a box, at the same cutoff. The PAW datasets are VASP's Cl_h, H_GW, N_GW_new, Nb_sv_GW, O_GW_new and Si, whose projectors are applied in real space on slabs. Structures were converged on r²SCAN+rVV10's own forces, to 0.03 eV/Å unless a doubt says otherwise, by our optimiser, in which a learned potential only chooses the next point. Each energy is then a single point from a fresh start, with its total moment held at a whole number. Where a closed shell on a slab had orbitals that polarise easily, or a narrow gap, a start with opposed moments was tried too, and a triplet if that won, if the gap was narrow or, in r²SCAN+rVV10, if one atom had filled and empty levels close together. A molecule with a small gap was tried at other total moments. Other methods began from r²SCAN+rVV10's moments, and on a slab kept an open shell's total. The lowest state is given, and that search can miss a lower one. The values in HSE06-D3(BJ), rev-vdW-DF2 and RPBE are such single points on r²SCAN+rVV10's structures, and not those methods' own minima or saddles. RPBE has no dispersion term, so can put a state that dispersion binds, as it does a large adsorbed molecule, far too high. Short launches in RPBE start each run, seed its spins, and print the charges of r²SCAN+rVV10's orbitals, which they then hold still. Their energies and forces, of which VASP can warn, aren't used.", "search": "Paths were searched with the potential PET-MAD (PET-MAD-S 1.6, learned from r²SCAN without spin), with D3(BJ) added. From 11 choices of reacting atoms it relaxed 224 poses with the bonds half made, tried to climb from 32 of them to saddles, and drove the bonds from 20 other starts, and found 26 paths, repeats included. The choices were of these sorts: at the grafted Nb, with the molecule's hydrogen going straight to the Cl; at the grafted Nb, with the molecule's proton passed on by an OH bonded to one Si; at the grafted Nb, with the molecule's proton passed on by an OH bonded to one Nb and one Si. A second learned potential made 189 further searches for saddles and relaxed 200 poses of the adsorbed gas. 6 of the lowest paths were then tried in DFT. The record gives one that runs downhill from the gas if there is one, and otherwise the lowest, preferring those without side reactions. Each saddle has a negative curvature in DFT, and was followed down on both sides. A lower path, or another reaction altogether, may exist. Any barrier between the gas and the path's start wasn't searched for in DFT.", "clusters": "A value “on a cluster” is the slab's in HSE06-D3(BJ), plus the named method's less HSE06-D3(BJ)'s on H8Cl4NNbO2Si, which is cut from each structure around the reacting atoms, with H on its 4 cut bonds. A gas is its own cluster. Those runs are PySCF's, all-electron and scalar-relativistic (X2C), with density fitting and no counterpoise correction. The functionals are in x2c-TZVPPall with added diffuse functions, and the VV10 and rVV10 terms are evaluated on densities that were converged without them. CCSD(T) is on restricted Hartree–Fock orbitals in x2c-TZVPPall, with a frozen core, and without the empty natural orbitals that MP2 and HSE06 hardly fill. MP2 adds those orbitals and the step to x2c-QZVPPall with diffuse functions, without extrapolating. Whatever the cluster leaves out, such as most of a molecule's binding by dispersion, stays the hybrid's. As a test of the cut, the change from r²SCAN+rVV10 to HSE06-D3(BJ) in the barrier differs by 0.00 eV between cluster and slab, or 0% of that value. In six other cases, ωB97M-V's values on a cluster lay a mean 0.07 eV (6%) from its values on the whole slab in our DFT code, mostly binding more, and 0.19 eV (25%) for one adsorption.", "zero_point_terms": "They are harmonic, from the vibrations of 13 atoms at and around the reacting bonds, with all the others held. Each is for r²SCAN+rVV10's own states, and needn't suit a method whose value is between others. DFT's are from central differences of 0.03 Å, which soften the turning of an X–H, so that a free H₂'s or HF's reads up to about 200i cm⁻¹. "}, "known_errors": ["This sort of step missed our check against measurements. Against 4 measured apparent activation energies, of silanes with silica's OH and of water with Al–CH₃, with zero-point terms added, r²SCAN+rVV10 was off by 0.27 eV on average (31% of their mean size), and too low in 2. On the same structures the error was 0.26 eV (30%) in HSE06-D3(BJ), 0.28 eV (33%) in rev-vdW-DF2, 0.48 eV (56%) in RPBE. Of 5 differences over 0.3 eV between those cases, r²SCAN+rVV10 had the right sign in 3, and was off by 0.45 eV (55%) on average. One reference was measured in supercritical CO₂, and one is our slope through two measured rates. No barrier of a metal precursor, or on a nitride, was checked. As a rough test of energies, one molecule's ligand exchanges in r²SCAN+rVV10 released this share of a whole cycle's measured heat, which includes the film's condensation: 72% for Al₂O₃. These checks, and any counts of repeated searches, are from calculations in our DFT code, another code. On our DFT code's structures for 81 cases, VASP's barriers and energies differed from that code's by a mean 0.016 eV in r²SCAN+rVV10 (1.4% of their mean size), by 0.009 eV or less in HSE06-D3(BJ) and RPBE (under 1%), and by 0.031 eV in rev-vdW-DF2 (3%). In the 38 quickest of 64 cases that were repeated whole, r²SCAN+rVV10's values differed by a median 0.013 eV (1%). But three of those searches ended with another path or site, and had values up to fourfold, or 1.5 eV, apart.", "In 97 random steps of this kind, searched with one potential, a second search with twice the tries found a path more than 0.1 eV lower, or one with no barrier, in 16, where barriers averaged 0.9 eV. Three slower ones hadn't ended, and neither search can find a mechanism that wasn't among its routes.", "In our DFT code, a finer k-mesh moved barriers and reaction energies by under 0.01 eV on average (under 1%), and by 0.17 eV at most.", "Energies are electronic ones, extrapolated to no smearing, with no zero-point, thermal or entropy terms and no spin–orbit coupling. They hold for this slab and coverage, and the slab's size wasn't varied for this case."], "reacting_bonds": {"site_and_mechanism": "at the grafted Nb, with the molecule's proton passed on by an OH bonded to one Nb and one Si", "bonds_to_form": ["Nb112–N117", "H118–O104", "H108–Cl113"], "bonds_to_break": ["N117–H118", "O104–H108"], "bonds_free_to_break_or_stay": ["Nb112–Cl113"]}, "outcome": "One saddle was found on the path. The path's largest rise is from the path's start to the products apart.", "values": [{"quantity": "barrier", "definition": "The energy of the saddle less that of the path's start.", "eV": {"r²SCAN+rVV10": 1.52, "CCSD(T) on a cluster": 1.62, "HSE06-D3(BJ)": 1.55, "rev-vdW-DF2": 1.47, "RPBE": 1.52, "ωB97M-V on a cluster": 1.6}, "agreement": "The slab's 3 methods with dispersion span 0.08 eV, or 5% of r²SCAN+rVV10's value.", "zero_point_term_to_add_eV": {"r²SCAN+rVV10": -0.17}}, {"quantity": "saddle's energy from the gas", "definition": "The energy of the saddle less that of the reactants apart. It's negative where the saddle lies below the gas's level.", "eV": {"r²SCAN+rVV10": 0.08, "CCSD(T) on a cluster": 0.18, "HSE06-D3(BJ)": 0.06, "rev-vdW-DF2": 0.11, "RPBE": 0.42, "ωB97M-V on a cluster": 0.16}, "agreement": "The slab's 3 methods with dispersion agree on the sign, and span 0.05 eV. RPBE, without dispersion, has the same sign as r²SCAN+rVV10.", "zero_point_term_to_add_eV": {"r²SCAN+rVV10": -0.06}}, {"quantity": "reverse barrier", "definition": "The energy of the saddle less that of the path's end.", "eV": {"r²SCAN+rVV10": 0.04, "CCSD(T) on a cluster": 0.16, "HSE06-D3(BJ)": 0.07, "rev-vdW-DF2": 0.06, "RPBE": 0.16, "ωB97M-V on a cluster": 0.13}, "agreement": "The slab's 3 methods with dispersion span 0.03 eV.", "zero_point_term_to_add_eV": {"r²SCAN+rVV10": -0.01}}, {"quantity": "largest rise", "definition": "Each method's own largest rise from one state to a later one, between the reactants and the products, among the states that it calculated. In r²SCAN+rVV10 it's from the path's start to the products apart.", "eV": {"r²SCAN+rVV10": 1.91, "CCSD(T) on a cluster": 1.77, "HSE06-D3(BJ)": 1.85, "rev-vdW-DF2": 1.78, "RPBE": 1.52, "ωB97M-V on a cluster": 1.8}, "agreement": "The slab's 3 methods with dispersion span 0.13 eV, or 7% of r²SCAN+rVV10's value.", "zero_point_term_to_add_eV": {"r²SCAN+rVV10": -0.23}}, {"quantity": "adsorption energy", "definition": "The energy of the path's start less that of the reactants apart. It's negative where the gas binds. The value includes a change of the surface's own, in which O104–Nb112 parted. Only places near the reacting sites were searched.", "eV": {"r²SCAN+rVV10": -1.44, "CCSD(T) on a cluster": -1.44, "HSE06-D3(BJ)": -1.49, "rev-vdW-DF2": -1.35, "RPBE": -1.1, "ωB97M-V on a cluster": -1.44}, "agreement": "The slab's 3 methods with dispersion agree on the sign, and span 0.14 eV, or 10% of r²SCAN+rVV10's value. RPBE, without dispersion, has the same sign as r²SCAN+rVV10.", "zero_point_term_to_add_eV": {"r²SCAN+rVV10": 0.11}}, {"quantity": "reaction energy", "definition": "The energy of the products apart less that of the reactants apart. It's negative where the step releases energy. The surface after was relaxed from this path's end, and may not be in its lowest form.", "eV": {"r²SCAN+rVV10": 0.47, "CCSD(T) on a cluster": 0.33, "HSE06-D3(BJ)": 0.36, "rev-vdW-DF2": 0.43, "RPBE": 0.05, "ωB97M-V on a cluster": 0.36}, "agreement": "The slab's 3 methods with dispersion agree on the sign, and span 0.11 eV, or 23% of r²SCAN+rVV10's value. RPBE, without dispersion, has the same sign as r²SCAN+rVV10.", "zero_point_term_to_add_eV": {"r²SCAN+rVV10": -0.12}}, {"quantity": "reaction energy to the lowest product found", "definition": "The same equation's energy, to the lowest product of a separate search over sites and conformers, which a learned potential proposed and DFT relaxed. No path to that product was calculated. This case's series take this value. Its route or site, before it relaxed: at the grafted Nb, with the molecule's hydrogen going straight to the Cl. In it Nb112 is bonded to O98, N117, Cl114, Cl113, Cl115 and O104; N117 is bonded to H120, H119 and Nb112. It's the lower of the two in r²SCAN+rVV10, but in RPBE the product of the plain reaction energy lies lower.", "eV": {"r²SCAN+rVV10": 0.39, "HSE06-D3(BJ)": 0.36, "rev-vdW-DF2": 0.39, "RPBE": 0.39}, "agreement": "The slab's 3 methods with dispersion agree on the sign, and span 0.03 eV, or 8% of r²SCAN+rVV10's value. RPBE, without dispersion, has the same sign as r²SCAN+rVV10."}, {"quantity": "reaction energy before anything leaves", "definition": "The energy of the path's end less that of the reactants apart.", "eV": {"r²SCAN+rVV10": 0.04, "CCSD(T) on a cluster": 0.02, "HSE06-D3(BJ)": -0.02, "rev-vdW-DF2": 0.05, "RPBE": 0.26, "ωB97M-V on a cluster": 0.03}, "agreement": "The slab's 3 methods with dispersion lie on both sides of zero, and span 0.07 eV. RPBE, without dispersion, has the same sign as r²SCAN+rVV10.", "zero_point_term_to_add_eV": {"r²SCAN+rVV10": -0.04}}, {"quantity": "desorption energy of what leaves", "definition": "The energy of the products apart less that of the path's end. It includes the surface's relaxation afterwards, and no barrier to it was searched for.", "eV": {"r²SCAN+rVV10": 0.44, "CCSD(T) on a cluster": 0.32, "HSE06-D3(BJ)": 0.38, "rev-vdW-DF2": 0.38, "RPBE": -0.21, "ωB97M-V on a cluster": 0.33}, "agreement": "The slab's 3 methods with dispersion agree on the sign, and span 0.06 eV, or 14% of r²SCAN+rVV10's value. RPBE, without dispersion, has the opposite sign to r²SCAN+rVV10.", "zero_point_term_to_add_eV": {"r²SCAN+rVV10": -0.08}}], "rate_constants": {"about": "log₁₀ of rates in s⁻¹ over one saddle at one site, by harmonic transition-state theory. Each takes its method's energies, and r²SCAN+rVV10's quantum vibrations of the atoms that the zero-point terms cover, with those under 50 cm⁻¹ raised to that. The spread is that of the methods with dispersion. It isn't the whole error, since tunnelling, other paths, anharmonic motion and the other atoms' entropy are left out. None is given where a barrier is too low for the theory, or from a molecule that the method binds by under 3kT. They haven't been checked against measurements, and aren't rates of growth or etching.", "tables": [{"of": "From the gas over the saddle. It's for a free site and an ideal gas at 1 Torr, and holds while adsorbed molecules mostly desorb again. None is given where they would mostly fill the site. The products lie above this saddle, so the whole step can be far slower.", "rates": [{"celsius": 400, "log10_per_second": {"r²SCAN+rVV10": null, "CCSD(T) on a cluster": null, "HSE06-D3(BJ)": null, "rev-vdW-DF2": 1.7, "RPBE": -0.7, "ωB97M-V on a cluster": null}}]}, {"of": "From the path's start over the saddle. The molecule can desorb instead, so this doesn't rank gases by how readily they react. The products lie above this saddle, so the whole step can be far slower.", "rates": [{"celsius": 100, "log10_per_second": {"r²SCAN+rVV10": -6.3, "CCSD(T) on a cluster": -7.7, "HSE06-D3(BJ)": -6.7, "rev-vdW-DF2": -5.6, "RPBE": -6.3, "ωB97M-V on a cluster": -7.4}, "spread_in_decades": 2.1}, {"celsius": 200, "log10_per_second": {"r²SCAN+rVV10": -2.5, "CCSD(T) on a cluster": -3.6, "HSE06-D3(BJ)": -2.8, "rev-vdW-DF2": -1.9, "RPBE": -2.5, "ωB97M-V on a cluster": -3.3}, "spread_in_decades": 1.7}, {"celsius": 300, "log10_per_second": {"r²SCAN+rVV10": 0.0, "CCSD(T) on a cluster": -0.9, "HSE06-D3(BJ)": -0.2, "rev-vdW-DF2": 0.5, "RPBE": 0.0, "ωB97M-V on a cluster": -0.7}, "spread_in_decades": 1.4}, {"celsius": 400, "log10_per_second": {"r²SCAN+rVV10": 1.8, "CCSD(T) on a cluster": 1.0, "HSE06-D3(BJ)": 1.6, "rev-vdW-DF2": 2.2, "RPBE": 1.8, "ωB97M-V on a cluster": 1.2}, "spread_in_decades": 1.2}]}, {"of": "Backwards from the path's end over the saddle. The molecule can desorb instead, so this doesn't rank gases by how readily they react.", "rates": [{"celsius": 100, "log10_per_second": {"r²SCAN+rVV10": 11.5, "CCSD(T) on a cluster": 9.9, "HSE06-D3(BJ)": 11.1, "rev-vdW-DF2": 11.3, "RPBE": null, "ωB97M-V on a cluster": 10.3}, "spread_in_decades": 1.6}, {"celsius": 200, "log10_per_second": {"r²SCAN+rVV10": 11.6, "CCSD(T) on a cluster": 10.3, "HSE06-D3(BJ)": 11.2, "rev-vdW-DF2": 11.4, "RPBE": null, "ωB97M-V on a cluster": 10.6}, "spread_in_decades": 1.3}, {"celsius": 300, "log10_per_second": {"r²SCAN+rVV10": 11.6, "CCSD(T) on a cluster": 10.5, "HSE06-D3(BJ)": 11.3, "rev-vdW-DF2": 11.4, "RPBE": null, "ωB97M-V on a cluster": 10.8}, "spread_in_decades": 1.1}, {"celsius": 400, "log10_per_second": {"r²SCAN+rVV10": 11.6, "CCSD(T) on a cluster": 10.7, "HSE06-D3(BJ)": 11.4, "rev-vdW-DF2": 11.5, "RPBE": null, "ωB97M-V on a cluster": 11.0}, "spread_in_decades": 0.9}]}]}, "notes": ["HSE06-D3(BJ)'s exact exchange is on VASP's coarser grid (PRECFOCK = Fast). "], "states": {"about": "All of these are r²SCAN+rVV10's, unless a key names another method. An atom's number is its place in the cell, and a bonded neighbour is any atom within about 1.3 times the sum of the covalent radii, which at a saddle can be a mere contact. Energies count from the surface before the step, with any arriving gas far away. An imaginary wavenumber is from DFT's curvature along a direction that the optimiser's model gave, so its size is roughly a lower limit. Stiff vibrations are the harmonic ones above 1300 cm⁻¹, of the atoms around the reacting bonds alone. A slab's gap and edges are those of the whole thin slab at its k-points, surface states and underside included, so they aren't the material's own. Where a molecule has no bound empty level, its LUMO is a state of its box. The dipole is the whole cell's, and is positive where its positive end is on top. Bader's charges are from VASP's smooth valence density, in basins that critic2 found, and in tests lay up to 0.23 e from those of our DFT code (about 6% of Si's, and 10% of H's). ", "in_order": [{"state": "the surface before the step", "is": "a minimum", "lengths_Å": {"H108–Cl113": 3.87, "O104–H108": 0.98, "Nb112–Cl113": 2.36}, "stiff_vibrations_per_cm": [3552], "bonded_neighbours_Å": {"O104": "H108 0.98, Si81 1.68, Nb112 2.40", "H108": "O104 0.98", "Nb112": "O98 1.90, O104 2.40, Cl116 2.26, Cl114 2.33, Cl113 2.36, Cl115 2.38", "Cl113": "Nb112 2.36"}, "bader_charges_e": {"O104": -1.48, "H108": 0.7, "Nb112": 2.57, "Cl113": -0.54}, "gap_eV": {"r²SCAN+rVV10": 2.74, "HSE06-D3(BJ)": 3.64}, "band_edges_from_the_vacuum_eV": {"r²SCAN+rVV10": {"highest_filled": -7.95, "lowest_empty": -5.21}, "HSE06-D3(BJ)": {"highest_filled": -8.58, "lowest_empty": -4.94}}, "dipole_e_Å": -0.35}, {"state": "the arriving gas", "is": "a molecule of NH₃", "lengths_Å": {"N117–H118": 1.01}, "stiff_vibrations_per_cm": [1663, 1665, 3449, 3570, 3574], "bonded_neighbours_Å": {"N117": "H119 1.01, H118 1.01, H120 1.01", "H118": "N117 1.01"}, "bader_charges_e": {"N117": -1.23, "H118": 0.41}, "homo_lumo_gap_eV": {"r²SCAN+rVV10": 6.21, "HSE06-D3(BJ)": 6.75}}, {"state": "the path's start", "is": "a minimum", "energy_eV": -1.44, "lengths_Å": {"Nb112–N117": 2.31, "H118–O104": 2.03, "H108–Cl113": 2.28, "N117–H118": 1.03, "O104–H108": 0.97, "Nb112–Cl113": 2.43}, "stiff_vibrations_per_cm": [1636, 1653, 3338, 3485, 3541, 3638], "bonded_neighbours_Å": {"O104": "H108 0.97, Si81 1.63", "H108": "O104 0.97", "Nb112": "O98 1.89, Cl116 2.30, Cl115 2.32, Cl114 2.34, Cl113 2.43, N117 2.31", "Cl113": "Nb112 2.43", "N117": "H119 1.02, H120 1.02, H118 1.03, Nb112 2.31", "H118": "N117 1.03"}, "bader_charges_e": {"O104": -1.46, "H108": 0.65, "Nb112": 2.58, "Cl113": -0.6, "N117": -1.33, "H118": 0.52, "sum over the atoms from the gas": 0.14}, "gap_eV": {"r²SCAN+rVV10": 3.0, "HSE06-D3(BJ)": 3.88}, "dipole_e_Å": -0.22, "other_bonds_since_the_reactants": "O104–Nb112 parted"}, {"state": "the saddle", "is": "a saddle", "energy_eV": 0.08, "lengths_Å": {"Nb112–N117": 2.01, "H118–O104": 0.98, "H108–Cl113": 1.56, "N117–H118": 2.28, "O104–H108": 1.2, "Nb112–Cl113": 2.71}, "angles_deg": {"H118–N117–Nb112": 115, "Cl113–Nb112–N117": 87, "N117–H118–O104": 135, "H108–O104–H118": 103, "O104–H108–Cl113": 175, "Nb112–Cl113–H108": 96}, "stiff_vibrations_per_cm": [1439, 1497, 3466, 3535, 3580], "bonded_neighbours_Å": {"O104": "H118 0.98, H108 1.20, Si81 1.69", "H108": "O104 1.20, Cl113 1.56", "Nb112": "O98 1.92, N117 2.01, Cl115 2.31, Cl114 2.32, Cl116 2.40, Cl113 2.71", "Cl113": "H108 1.56, Nb112 2.71", "N117": "H119 1.01, H120 1.02, Nb112 2.01", "H118": "O104 0.98"}, "bader_charges_e": {"O104": -1.43, "H108": 0.56, "Nb112": 2.58, "Cl113": -0.58, "N117": -1.33, "H118": 0.71}, "gap_eV": {"r²SCAN+rVV10": 3.23, "HSE06-D3(BJ)": 4.14}, "dipole_e_Å": -0.6, "other_bonds_since_the_reactants": "O104–Nb112 parted"}, {"state": "the path's end", "is": "a minimum", "energy_eV": 0.04, "lengths_Å": {"Nb112–N117": 1.98, "H118–O104": 0.97, "H108–Cl113": 1.36, "N117–H118": 3.05, "O104–H108": 1.53, "Nb112–Cl113": 2.86}, "stiff_vibrations_per_cm": [1505, 1905, 3478, 3591, 3723], "bonded_neighbours_Å": {"O104": "H118 0.97, Si81 1.65", "H108": "Cl113 1.36", "Nb112": "O98 1.91, N117 1.98, Cl115 2.29, Cl114 2.33, Cl116 2.40, Cl113 2.86", "Cl113": "H108 1.36, Nb112 2.86", "N117": "H119 1.01, H120 1.01, Nb112 1.98", "H118": "O104 0.97"}, "bader_charges_e": {"O104": -1.45, "H108": 0.47, "Nb112": 2.56, "Cl113": -0.46, "N117": -1.3, "H118": 0.7}, "gap_eV": {"r²SCAN+rVV10": 3.26, "HSE06-D3(BJ)": 4.19}, "dipole_e_Å": -0.42, "other_bonds_since_the_reactants": "O104–Nb112 parted"}, {"state": "the surface after the step", "is": "a minimum", "lengths_Å": {"Nb112–N117": 1.93, "H118–O104": 0.96, "N117–H118": 3.64}, "stiff_vibrations_per_cm": [1492, 3478, 3601, 3856], "bonded_neighbours_Å": {"O104": "H118 0.96, Si81 1.62", "Nb112": "O98 1.90, N117 1.93, Cl115 2.32, Cl116 2.33, Cl114 2.34", "N117": "H119 1.01, H120 1.02, Nb112 1.93", "H118": "O104 0.96"}, "bader_charges_e": {"O104": -1.46, "Nb112": 2.54, "N117": -1.3, "H118": 0.67}, "gap_eV": {"r²SCAN+rVV10": 3.38, "HSE06-D3(BJ)": 4.32}, "band_edges_from_the_vacuum_eV": {"r²SCAN+rVV10": {"highest_filled": -7.71, "lowest_empty": -4.33}, "HSE06-D3(BJ)": {"highest_filled": -8.33, "lowest_empty": -4.01}}, "dipole_e_Å": -0.28, "other_bonds_since_the_reactants": "O104–Nb112 parted"}, {"state": "the leaving gas", "is": "a molecule of HCl", "lengths_Å": {"H108–Cl113": 1.28}, "stiff_vibrations_per_cm": [2970], "bonded_neighbours_Å": {"H108": "Cl113 1.28", "Cl113": "H108 1.28"}, "bader_charges_e": {"H108": 0.28, "Cl113": -0.28}, "homo_lumo_gap_eV": {"r²SCAN+rVV10": 7.8, "HSE06-D3(BJ)": 8.31}}]}, "structures": {"about": "Positions in Å of the reacting groups and the atoms that hold them, with the vacuum along +z. The slab is periodic in its plane, so two bonded atoms may be printed a cell apart. The minima and saddles are r²SCAN+rVV10's.", "the path's start": "Si81 5.11 12.29 12.79; O98 1.23 11.17 13.85; O104 4.90 11.59 14.24; H108 4.47 12.14 14.91; Nb112 0.99 10.93 15.71; Cl113 2.61 12.69 16.11; Cl114 1.27 10.27 17.94; Cl115 -0.19 8.98 15.28; Cl116 -0.80 12.34 16.02; N117 2.91 9.66 15.42; H118 3.62 10.14 14.87; H119 3.32 9.40 16.31; H120 2.70 8.79 14.93", "the saddle": "Si81 5.11 12.27 12.72; O98 1.31 11.15 13.82; O104 4.84 11.66 14.27; H108 4.05 12.23 14.96; Nb112 1.21 10.78 15.70; Cl113 2.94 12.87 15.87; Cl114 1.70 10.46 17.95; Cl115 -0.41 9.16 15.46; Cl116 -0.39 12.52 16.10; N117 2.82 9.63 15.35; H118 4.58 10.72 14.38; H119 3.33 9.14 16.08; H120 3.03 9.24 14.44", "the path's end": "Si81 5.11 12.26 12.73; O98 1.19 11.07 13.88; O104 4.86 11.56 14.21; H108 3.81 12.12 15.18; Nb112 0.90 10.62 15.71; Cl113 2.87 12.67 16.00; Cl114 1.24 10.34 18.00; Cl115 -0.80 9.13 15.37; Cl116 -0.50 12.54 16.08; N117 2.47 9.44 15.50; H118 5.02 10.61 14.29; H119 2.96 8.99 16.27; H120 2.93 9.25 14.62"}, "run_times": ["search for the lowest product with the learned potential PET-MAD and D3(BJ), 2 runs (118 to 120 atoms): 461 to 579 s each on 16 vCPUs (AMD EPYC).", "first guesses at the step's saddles with the learned potential PET-MAD and D3(BJ), 2 runs (118 to 120 atoms): 356 to 620 s each on 16 vCPUs (AMD EPYC).", "relaxations with a learned potential, and not DFT, 3 runs (116 to 120 atoms): 43 to 59 s each on one shared H100.", "checks of the proposed structures with the learned potential PET-MAD and D3(BJ), 3 runs (118 to 120 atoms): 32 to 301 s each on 8 vCPUs (AMD EPYC, Intel Xeon).", "search for the step's paths with the learned potential PET-MAD and D3(BJ) (120 atoms): 5,580 s on 16 vCPUs (AMD EPYC).", "searches for saddles and their ends with a learned potential, and not DFT, 3 runs (120 atoms): 20 to 378 s each on one shared H100.", "single points of a molecule or a capped cluster in HSE06-D3(BJ), ωB97M-V, r²SCAN+rVV10, in a triple-zeta basis, in PySCF, 7 runs (2 to 17 atoms): 7 to 234 s each on 8 vCPUs (AMD EPYC, Intel Xeon).", "CCSD(T) of a molecule or a capped cluster in a triple-zeta basis, with MP2 in a quadruple-zeta one, in PySCF, 5 runs (13 to 17 atoms): 1,169 to 1,975 s each on 16 vCPUs (AMD EPYC, Intel Xeon).", "CCSD(T) of a molecule or a capped cluster in a triple-zeta basis, with MP2 in a quadruple-zeta one, in PySCF, 2 runs (2 to 4 atoms): 7 s each on 8 vCPUs (Intel Xeon)."]}